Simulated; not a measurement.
{"series": "Ions by the loss of C2H3 from unsaturated hydrocarbons, in the gas", "what_changes": "the carbon skeleton", "about": "These values are gathered from the members' own records, and the series may have further members that aren't given here. A pair of members is compared in the methods that have both. The methods disagree on it if two put it in opposite orders, each by more than any stated margin, and it's otherwise too close to tell if one is within that margin. Signs are counted likewise. A percentage is null where the mean size is within the margin. Agreement between methods doesn't show that they're right.", "quantities": [{"quantity": "the threshold at 0 K of dissociative ionisation, in eV", "methods_and_checks": ["A threshold is the least energy that an electron has to bring for the parts at rest, with no barrier or resonance calculated, and a negative one means that the step gives out energy. Single points in PySCF, in a triple-zeta basis with diffuse functions (quadruple zeta for CCSD(T)), on ωB97X-D3(BJ) structures, with a shared spin–orbit shift and, unless the value is vertical, zero-point energy. A member may never have been made. Each ion has the lowest form that any start reached. Other isomers weren't searched for, and may lie lower. The check that follows covers only the members that are marked as within it. On 16 measured thresholds of dissociative ionisation (of halomethanes, three hydrides and three carbonyls), ωB97M-V is off by a mean of 0.25 eV (2.1%), which passes the limit of 3% that was set beforehand, as do its trends."], "members": [{"member": "e⁻ + 1,3-C4H6 → C2H3⁺ + C2H3 + 2 e⁻", "note": "It's within the check.", "ωB97M-V": 13.38, "PBE0-D3(BJ)": 13.57, "r²SCAN-D4": 13.38, "B2GP-PLYP-D3(BJ)": 13.5, "CCSD(T)": 13.53}, {"member": "e⁻ + 1-C4H8 → C2H5⁺ + C2H3 + 2 e⁻", "note": "It's within the check.", "ωB97M-V": 12.24, "PBE0-D3(BJ)": 12.29, "r²SCAN-D4": 12.14, "B2GP-PLYP-D3(BJ)": 12.26, "CCSD(T)": 12.31}, {"member": "e⁻ + isoprene → CH3CCH2⁺ + C2H3 + 2 e⁻", "note": "It's within the check.", "ωB97M-V": 12.12, "PBE0-D3(BJ)": 12.2, "r²SCAN-D4": 11.98, "B2GP-PLYP-D3(BJ)": 12.24, "CCSD(T)": 12.37}], "agreement": {"margin": 0.05, "all methods": {"on_each_member's_sign": {"agree": 3, "disagree": 0}, "on_each_pair's_order": {"agree": 2, "disagree": 1}}, "PBE0-D3(BJ) against ωB97M-V": {"on_each_member's_sign": {"agree": 3, "disagree": 0}, "on_each_pair's_order": {"agree": 3, "disagree": 0}, "mean_difference": 0.107, "mean_absolute_difference_as_percent_of_the_mean_size": 0.8, "mean_absolute_difference_in_changes_between_members_as_percent_of_their_mean_size": 11.1}, "r²SCAN-D4 against ωB97M-V": {"on_each_member's_sign": {"agree": 3, "disagree": 0}, "on_each_pair's_order": {"agree": 3, "disagree": 0}, "mean_difference": -0.08, "mean_absolute_difference_as_percent_of_the_mean_size": 0.6, "mean_absolute_difference_in_changes_between_members_as_percent_of_their_mean_size": 11.1}, "B2GP-PLYP-D3(BJ) against ωB97M-V": {"on_each_member's_sign": {"agree": 3, "disagree": 0}, "on_each_pair's_order": {"agree": 2, "disagree": 0, "too_close_to_tell": 1}, "mean_difference": 0.0867, "mean_absolute_difference_as_percent_of_the_mean_size": 0.7, "mean_absolute_difference_in_changes_between_members_as_percent_of_their_mean_size": 7.9}, "CCSD(T) against ωB97M-V": {"on_each_member's_sign": {"agree": 3, "disagree": 0}, "on_each_pair's_order": {"agree": 2, "disagree": 1}, "mean_difference": 0.157, "mean_absolute_difference_as_percent_of_the_mean_size": 1.2, "mean_absolute_difference_in_changes_between_members_as_percent_of_their_mean_size": 14.3}}}, {"quantity": "the threshold at 0 K of dissociative attachment, with the electron on what remains, in eV", "methods_and_checks": ["A threshold is the least energy that an electron has to bring for the parts at rest, with no barrier or resonance calculated, and a negative one means that the step gives out energy. Single points in PySCF, in a triple-zeta basis with diffuse functions (quadruple zeta for CCSD(T)), on ωB97X-D3(BJ) structures, with a shared spin–orbit shift and, unless the value is vertical, zero-point energy. A member may never have been made. Each ion has the lowest form that any start reached. Other isomers weren't searched for, and may lie lower. Thresholds of attachment aren't checked against measurements."], "members": [{"member": "e⁻ + 1,3-C4H6 → C2H3⁻ + C2H3", "ωB97M-V": 4.23, "PBE0-D3(BJ)": 4.35, "r²SCAN-D4": 4.16, "B2GP-PLYP-D3(BJ)": 4.33, "CCSD(T)": 4.24}, {"member": "e⁻ + 1-C4H8 → C2H5⁻ + C2H3", "ωB97M-V": 4.49, "PBE0-D3(BJ)": 4.51, "r²SCAN-D4": 4.29, "B2GP-PLYP-D3(BJ)": 4.51, "CCSD(T)": 4.44}, {"member": "e⁻ + isoprene → CH3CCH2⁻ + C2H3", "ωB97M-V": 4.13, "PBE0-D3(BJ)": 4.23, "r²SCAN-D4": 4.02, "B2GP-PLYP-D3(BJ)": 4.21, "CCSD(T)": 4.15}], "agreement": {"margin": 0.05, "all methods": {"on_each_member's_sign": {"agree": 3, "disagree": 0}, "on_each_pair's_order": {"agree": 3, "disagree": 0}}, "PBE0-D3(BJ) against ωB97M-V": {"on_each_member's_sign": {"agree": 3, "disagree": 0}, "on_each_pair's_order": {"agree": 3, "disagree": 0}, "mean_difference": 0.08, "mean_absolute_difference_as_percent_of_the_mean_size": 1.9, "mean_absolute_difference_in_changes_between_members_as_percent_of_their_mean_size": 27.8}, "r²SCAN-D4 against ωB97M-V": {"on_each_member's_sign": {"agree": 3, "disagree": 0}, "on_each_pair's_order": {"agree": 3, "disagree": 0}, "mean_difference": -0.127, "mean_absolute_difference_as_percent_of_the_mean_size": 3.0, "mean_absolute_difference_in_changes_between_members_as_percent_of_their_mean_size": 36.1}, "B2GP-PLYP-D3(BJ) against ωB97M-V": {"on_each_member's_sign": {"agree": 3, "disagree": 0}, "on_each_pair's_order": {"agree": 3, "disagree": 0}, "mean_difference": 0.0667, "mean_absolute_difference_as_percent_of_the_mean_size": 1.6, "mean_absolute_difference_in_changes_between_members_as_percent_of_their_mean_size": 22.2}, "CCSD(T) against ωB97M-V": {"on_each_member's_sign": {"agree": 3, "disagree": 0}, "on_each_pair's_order": {"agree": 3, "disagree": 0}, "mean_difference": -0.00667, "mean_absolute_difference_as_percent_of_the_mean_size": 0.6, "mean_absolute_difference_in_changes_between_members_as_percent_of_their_mean_size": 19.4}}}, {"quantity": "the threshold at 0 K of dissociative attachment, with the electron on what is lost, in eV", "methods_and_checks": ["A threshold is the least energy that an electron has to bring for the parts at rest, with no barrier or resonance calculated, and a negative one means that the step gives out energy. Single points in PySCF, in a triple-zeta basis with diffuse functions (quadruple zeta for CCSD(T)), on ωB97X-D3(BJ) structures, with a shared spin–orbit shift and, unless the value is vertical, zero-point energy. A member may never have been made. Each ion has the lowest form that any start reached. Other isomers weren't searched for, and may lie lower. Thresholds of attachment aren't checked against measurements."], "members": [{"member": "e⁻ + 1-C4H8 → C2H5 + C2H3⁻", "ωB97M-V": 3.54, "PBE0-D3(BJ)": 3.6, "r²SCAN-D4": 3.39, "B2GP-PLYP-D3(BJ)": 3.57, "CCSD(T)": 3.55}, {"member": "e⁻ + isoprene → CH3CCH2 + C2H3⁻", "ωB97M-V": 4.08, "PBE0-D3(BJ)": 4.17, "r²SCAN-D4": 3.98, "B2GP-PLYP-D3(BJ)": 4.17, "CCSD(T)": 4.14}], "agreement": {"margin": 0.05, "all methods": {"on_each_member's_sign": {"agree": 2, "disagree": 0}, "on_each_pair's_order": {"agree": 1, "disagree": 0}}, "PBE0-D3(BJ) against ωB97M-V": {"on_each_member's_sign": {"agree": 2, "disagree": 0}, "on_each_pair's_order": {"agree": 1, "disagree": 0}, "mean_difference": 0.075, "mean_absolute_difference_as_percent_of_the_mean_size": 2.0, "mean_absolute_difference_in_changes_between_members_as_percent_of_their_mean_size": 5.6}, "r²SCAN-D4 against ωB97M-V": {"on_each_member's_sign": {"agree": 2, "disagree": 0}, "on_each_pair's_order": {"agree": 1, "disagree": 0}, "mean_difference": -0.125, "mean_absolute_difference_as_percent_of_the_mean_size": 3.3, "mean_absolute_difference_in_changes_between_members_as_percent_of_their_mean_size": 9.3}, "B2GP-PLYP-D3(BJ) against ωB97M-V": {"on_each_member's_sign": {"agree": 2, "disagree": 0}, "on_each_pair's_order": {"agree": 1, "disagree": 0}, "mean_difference": 0.06, "mean_absolute_difference_as_percent_of_the_mean_size": 1.6, "mean_absolute_difference_in_changes_between_members_as_percent_of_their_mean_size": 11.1}, "CCSD(T) against ωB97M-V": {"on_each_member's_sign": {"agree": 2, "disagree": 0}, "on_each_pair's_order": {"agree": 1, "disagree": 0}, "mean_difference": 0.035, "mean_absolute_difference_as_percent_of_the_mean_size": 0.9, "mean_absolute_difference_in_changes_between_members_as_percent_of_their_mean_size": 9.3}}}]}